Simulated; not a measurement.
{"formula": "BaPuBr6", "space_group": "R-3", "property": "refractive index and optical absorption", "method": {"name": "r²SCAN+rVV10 by independent particles, moved to HSE06's gap, without excitons, local fields, phonons or spin–orbit coupling", "program": "dft", "known_error": "We have no test on magnets, and in our tests on 54 other crystals with direct gaps over 1.2 eV, it missed the refractive index measured below the gap by 3% on average."}, "notes": ["In a magnet one shift for all transitions is crude, and those within an ion's own shell, which colour many such crystals, are missing. With Pu, spin–orbit coupling could lower the edge by anything from almost nothing to about 1.2 eV, and no value from this spectrum is corrected for that. If p, d or f levels of Pu form a band edge, spin–orbit coupling mixes them, which can brighten a weak or forbidden transition, though not one that parity forbids. r²SCAN+rVV10 misplaces the f levels of Pu, so the transitions from or to them are unreliable.", "Spin–orbit coupling, which is left out, splits a partly filled f shell, and may change the gap and this spectrum markedly.", "The onsets share the error of HSE06's gap. We have no test on such magnets, and in our tests on four magnetic dioxides of actinides HSE06 missed the measured gap by 0.3 eV on average.", "The remaining notes are on the crystal's structure and ground state.", "A partly filled 5f shell has several states in r²SCAN, and a calculation can end in one that is up to 0.1 eV per atom above the lowest, with another gap and another ranking of the magnetic orders.", "r²SCAN puts the filled 5f levels of plutonium too high and the empty ones too low, so the real gap may be much wider than r²SCAN's, as it was by 1.5 to 2 eV in our tests of three dioxides.", "r²SCAN+rVV10 can choose the wrong magnetic order, or give one to a crystal that really has none."], "caution": "The crystal's structure or ground state is in some doubt; see the notes after the results.", "structure": {"cell": {"a": 7.083, "c": 20.362}, "sites": [["Ba", "3a", 0, 0, 0], ["Pu", "3b", 0, 0, 0.5], ["Br", "18f", -0.0034, 0.3787, 0.0873]], "relaxed_in": "r²SCAN+rVV10", "starting_structure": "a calculated one from the Alexandria database"}, "values": {"refractive_index_at_long_wavelengths": 1.93, "electronic_permittivity": 3.74, "refractive_index_at_589_nm": 2.15, "refractive_index_at_589_nm_by_polarisation": {"across c": 2.09, "along c": 2.27}, "birefringence_at_long_wavelengths": 0.032, "birefringence_at_589_nm": 0.177, "abbe_number": null, "onset_of_direct_absorption_at_1_per_μm_eV": 2.12, "onset_above_band_gap_eV": 0.01, "onset_of_direct_absorption_at_10_per_μm_eV": 2.67, "direct_absorption_at_589_nm_per_μm": 0, "efficiency_of_an_ideal_solar_cell_0.5_μm_thick_by_direct_absorption_percent": 19.0}, "ground_state": {"method": "r²SCAN+rVV10", "program": "dft", "energy_above_hull_meV_per_atom": 52, "magnetic_order": "ferromagnetic", "kind_of_order_is_decided_in_this_method": false}, "notes_on_the_results": {"notes": ["Every transition is moved up by 1.04 eV, which makes the least direct gap 2.11 eV, as in HSE06. That is also its band gap.", "The transition across r²SCAN+rVV10's least direct gap, at Γ, is forbidden or nearly so: its Kane energy 2|p|²/m is under 0.01 eV. No transition at that point up to 3.0 eV higher has a mean Kane energy of 1 eV.", "The polarisations' onsets lie close together: their spread, from where one reaches 1 per μm to where all do, is 0.04 eV.", "Up to 9 eV, the mean ε₂, smoothed by 0.1 eV, has 5 peaks, of which the lowest in energy and the most prominent are 1.7 at 2.8 eV, 2.1 at 4.9 eV, 3.0 at 6.0 eV and 3.9 at 7.2 eV.", "The mean index rises by 0.1515 from 656 to 486 nm, for an Abbe number of 7.6, which doesn't count, since the crystal absorbs at or near those wavelengths.", "Sunlight (AM1.5G) offers 12.4 mA/cm² above the band gap of 2.11 eV, of which a film 500 nm thick on a mirror, with no reflection at its front, absorbs 11.4. With only the radiative loss of a perfect absorber with that gap, a film's efficiency would be 19.0%.", "The remaining notes are on the crystal's structure and ground state.", "The ground state's moments on plutonium are the spins alone, without the orbital moments that spin–orbit coupling brings. The real moments on plutonium, and their order, may be quite different, or they may vanish.", "The magnetic order is undecided, since the lowest states are too close to rank with confidence. The spins lie 7.1 Å or more apart and hardly couple, so they would be paramagnetic at all but the lowest temperatures.", "The gap depends on the order: in r²SCAN+rVV10 and on the same k-points, another state, with opposed spins and no net moment, has a gap that is 0.07 eV wider."]}, "run_times": {"this_property": ["HSE06 single point with band energies, 2 runs (8 atoms, 25 k-points, bands at 3 k-points, spin-polarised): 2.7 to 9.6 min each on 16 vCPUs (AMD EPYC).", "PBEsol+U single point, 2 runs (8 atoms, 2×2×2 k-mesh, spin-polarised): 10 to 11 s each on 4 vCPUs (AMD EPYC).", "PBEsol+U search for the lowest filling of the orbitals (8 atoms, 2×2×2 k-mesh, spin-polarised, light settings): 1.9 min on 4 vCPUs (AMD EPYC).", "r²SCAN+rVV10 single point with independent-particle optics, 2 runs (8 atoms, 200 k-points, spin-polarised): 40 s (1 k-point for the optics, 32 empty bands) and 2.3 min (68 empty bands, k·p interpolation between the k-points) on 16 vCPUs (AMD EPYC).", "Together these used 4.2 vCPU-hours."]}}